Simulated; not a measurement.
{"material": "amorphous SiO₂/largely crystalline HfO₂ with an oxide layer of 75% Ta and 25% Mg", "family": "dipole layers between amorphous silica and largely crystalline hafnia", "design": {"dopant": "Mg", "codopant": "Ta", "share": 75}, "added_cations_1e14_per_cm2": {"Mg": 1.81, "Ta": 5.44}, "method": "Learned potentials made this structure. NEP89 quenched the two films, and PET-MAD relaxed them, and then, with every mass set to 25 u, melted the middle of the stack at 5000 K, held it at 3200 K for 4.5 ps, cooled it to 1400 K in 9 ps and then to 100 K, and relaxed it. r²SCAN at 500 eV (PAW, Γ point, dipole correction) then relaxed it for up to 12 steps, towards 0.12 eV/Å. Atoms tagged 0 stayed where the potentials put them, and those tagged 2 moved as one body. The undoped stacks' and crystalline oxides' values were calculated beforehand in the DFT code, with the same PAW files. A threshold shift is the vacuum step of a blank, which is the same stack with a layer of HfO₂, less this stack's.", "check_against_measurements": "This method missed its check: for six elements, differences between mean shifts were 0.32 V off, where 0.25 was allowed and predicting no change gives 0.44. That supports a large change's direction, and not its size. The other quantities are unchecked.", "limits": "There is no silicon channel, gate metal or fixed charge, and the layer was put at the interface by hand. The potentials have no explicit long-range electrostatics. PET-MAD's energies favour large dipoles more than r²SCAN's do, so it probably exaggerates differences between layers. The slab's free faces can set its gap. The melt's height is fixed by an assumed volume for each oxide, which the added thickness mostly repeats.", "note": "This is one small glass. Its step scatters from glass to glass by 0.6 to 1.2 V, depending on the layer, so only the mean of many is a prediction. A state's shares are as the DFT code divides it among the atoms, and another division would give other shares.", "zero_of_the_shifts": "The blank only adds HfO₂ to HfO₂, which should shift nothing, yet its vacuum step lies 0.26 ± 0.05 V from that of the stack with no layer, for an unknown cause. So the zero of these shifts is unsure by about that much, and those from the blank were mostly more negative than the measured ones. This layer's mean shift is negative from the blank and positive from the stack with no layer, so the calculation doesn't show which way it moves a threshold.", "threshold_shift_of_all_cells_V": {"mean": -0.148, "standard_error": 0.067, "cells": 127, "mean_from_the_stack_with_no_layer": 0.116}, "left_out_of_the_mean_because": "the gap was under 0.2 eV", "r2SCAN": {"vacuum_step_hafnia_less_silica_eV": -3.309, "slab_gap_eV": 0.06, "highest_filled_state_shares": {"Si": 0.05, "O": 0.95, "Hf": 0.0, "Ta": 0.0, "Mg": 0.0}, "lowest_empty_state_shares": {"Si": 0.0, "O": 0.36, "Hf": 0.17, "Ta": 0.46, "Mg": 0.0}, "threshold_shift_V": 1.708, "largest_force_left_eV_per_angstrom": 0.144, "dopants": {"Mg": {"effective_coordination_number": 3.93, "oxygen_bond_angstrom": 1.985, "share_of_its_oxygens_on_Si": 0.57, "share_of_its_oxygens_on_Hf": 0.43}, "Ta": {"effective_coordination_number": 4.87, "oxygen_bond_angstrom": 1.93, "share_of_its_oxygens_on_Si": 0.25, "share_of_its_oxygens_on_Hf": 0.54}}, "Si_O_Si_bridges": 41, "oxygens_on_one_Si": 14, "O_O_bonds": 0}, "structure_from_the_learned_potentials": {"cell_angstrom": [10.5, 10.5, 29.0], "elements": "Si Si Si Si O Si O O O O O O O O Si O Si O O O O Si Si O Si O Si Si O Si O Si O O Si O O Si Si O Si O O O Si O Si O O O O O O O O Si O O O Si O O O O O O Si O O O Si O O O O Hf Hf Hf O O Hf O Hf O Hf O O Hf O O Hf Hf O O Hf Hf O O Hf Hf O O O O Hf O O Hf O Hf O O Hf O O O O O O O Hf O O O O Hf Hf O O O O O Hf Hf O O O O O O O O Hf Hf O Ta Ta O O O O Mg O O Ta O O Ta O O O O O Ta Ta O Mg O O", "tags": "1011010101001010100110011001000000101001000111001101111100101101010111101222222221111221111221211111112211122121212122121112112122111222121222221111111111111111111111111", "positions_angstrom": [[8.833, 1.117, 13.978], [0.029, 0.477, 6.099], [3.003, 9.715, 11.311], [1.255, 0.88, 9.666], [0.359, 4.674, 5.46], [9.0, 0.755, 10.964], [9.82, 3.483, 7.482], [0.412, 7.4, 12.721], [0.684, 6.24, 7.67], [9.206, 0.407, 12.531], [0.181, 1.954, 5.448], [3.672, 9.9, 7.751], [0.075, 7.078, 10.121], [10.15, 7.222, 5.471], [6.629, 1.836, 9.656], [7.643, 7.976, 5.549], [10.419, 5.873, 9.042], [6.54, 6.491, 7.347], [8.519, 3.264, 5.179], [4.35, 9.862, 10.43], [2.084, 5.835, 11.332], [5.299, 6.483, 8.359], [2.772, 0.63, 7.15], [5.381, 2.678, 10.191], [0.401, 8.145, 17.066], [7.267, 3.893, 7.401], [9.726, 9.904, 8.62], [4.22, 3.006, 11.265], [4.418, 3.445, 7.85], [9.18, 8.419, 5.975], [9.658, 9.838, 5.3], [4.358, 3.107, 6.28], [4.987, 6.878, 5.268], [2.139, 1.494, 8.378], [1.534, 4.309, 11.096], [1.559, 10.446, 6.308], [9.442, 2.594, 14.017], [0.732, 6.16, 6.04], [6.57, 6.749, 5.758], [5.353, 8.177, 8.731], [3.713, 6.039, 5.931], [9.44, 8.628, 7.594], [3.912, 6.239, 7.535], [6.043, 0.491, 8.845], [4.897, 9.717, 8.867], [4.537, 4.462, 11.919], [8.556, 4.02, 8.356], [9.779, 0.637, 7.544], [4.36, 1.601, 15.157], [0.928, 3.821, 12.513], [2.232, 6.563, 5.538], [10.339, 1.527, 10.34], [5.358, 5.808, 9.809], [2.657, 4.158, 15.083], [7.958, 2.808, 9.362], [1.191, 7.186, 11.299], [7.074, 5.351, 5.108], [8.817, 5.601, 8.679], [7.374, 1.232, 11.062], [9.993, 3.36, 5.871], [0.476, 4.527, 9.846], [2.199, 8.379, 10.978], [3.708, 4.437, 5.583], [0.747, 9.896, 9.191], [3.584, 1.677, 6.191], [2.134, 0.557, 11.017], [7.146, 3.866, 5.777], [1.651, 1.678, 14.867], [4.704, 7.084, 12.234], [8.756, 10.035, 9.896], [5.274, 5.794, 11.411], [5.812, 2.971, 5.546], [5.833, 6.892, 14.797], [0.772, 6.68, 23.839], [7.775, 6.68, 23.832], [4.275, 0.061, 22.361], [6.024, 2.725, 23.462], [7.774, 0.063, 22.363], [6.024, 4.196, 22.069], [9.526, 6.724, 21.876], [9.523, 2.725, 23.468], [6.379, 0.472, 18.075], [7.879, 9.684, 18.328], [0.42, 3.035, 16.644], [2.528, 1.291, 19.713], [6.025, 6.724, 21.876], [9.525, 4.196, 22.078], [3.01, 2.584, 16.352], [4.864, 3.302, 16.878], [7.202, 8.42, 16.893], [9.736, 1.447, 19.825], [7.775, 5.311, 22.359], [7.77, 3.873, 23.889], [9.471, 0.511, 18.007], [0.775, 5.313, 22.364], [6.143, 2.583, 15.431], [4.527, 5.592, 20.154], [7.785, 5.584, 20.18], [0.578, 3.56, 14.451], [4.455, 4.462, 18.512], [4.547, 8.872, 15.699], [9.49, 0.286, 15.185], [2.521, 1.476, 21.879], [2.523, 9.449, 22.078], [0.539, 4.217, 18.473], [0.516, 5.539, 20.056], [9.948, 8.247, 18.388], [0.772, 0.063, 22.365], [6.026, 1.473, 21.879], [6.105, 6.894, 19.829], [2.52, 6.727, 21.881], [4.02, 2.679, 19.456], [4.274, 5.312, 22.36], [9.946, 7.89, 15.748], [4.276, 6.678, 23.834], [9.127, 3.213, 19.044], [9.523, 9.447, 22.073], [4.275, 3.87, 23.887], [0.973, 2.704, 19.693], [6.025, 9.445, 22.072], [5.825, 1.454, 19.7], [6.207, 4.174, 14.335], [7.84, 0.499, 20.173], [0.774, 1.43, 23.84], [2.954, 7.11, 14.518], [9.436, 6.776, 19.727], [2.524, 2.725, 23.465], [0.8, 0.211, 20.228], [7.773, 9.122, 23.889], [0.771, 9.123, 23.89], [4.249, 0.25, 20.215], [7.597, 3.361, 16.665], [0.382, 0.834, 16.489], [2.523, 7.975, 23.466], [4.275, 9.12, 23.888], [0.774, 3.873, 23.892], [7.734, 8.184, 19.729], [7.774, 1.43, 23.838], [9.327, 5.52, 18.036], [4.273, 1.428, 23.834], [2.524, 4.198, 22.076], [9.524, 1.476, 21.882], [6.024, 7.974, 23.462], [9.523, 7.974, 23.462], [6.387, 3.376, 19.205], [7.755, 4.307, 18.228], [2.509, 5.952, 15.828], [8.158, 7.463, 13.625], [2.25, 1.251, 17.672], [1.404, 6.863, 17.164], [4.378, 1.822, 12.369], [6.086, 0.73, 12.564], [5.871, 9.432, 13.242], [5.103, 8.099, 18.573], [7.086, 5.787, 13.811], [2.701, 3.239, 10.69], [6.822, 5.654, 11.971], [9.844, 6.895, 14.194], [2.501, 4.295, 17.789], [0.644, 5.576, 14.966], [3.276, 9.666, 12.942], [6.332, 5.759, 18.034], [7.199, 1.302, 14.143], [5.474, 7.683, 16.78], [4.603, 8.284, 13.765], [1.138, 9.527, 16.771], [3.159, 1.044, 13.698], [4.132, 6.116, 16.872], [8.818, 5.201, 14.335]]}, "structure_after_r2SCAN": {"cell_angstrom": [10.5, 10.5, 29.0], "elements": "Si Si Si Si O Si O O O O O O O O Si O Si O O O O Si Si O Si O Si Si O Si O Si O O Si O O Si Si O Si O O O Si O Si O O O O O O O O Si O O O Si O O O O O O Si O O O Si O O O O Hf Hf Hf O O Hf O Hf O Hf O O Hf O O Hf Hf O O Hf Hf O O Hf Hf O O O O Hf O O Hf O Hf O O Hf O O O O O O O Hf O O O O Hf Hf O O O O O Hf Hf O O O O O O O O Hf Hf O Ta Ta O O O O Mg O O Ta O O Ta O O O O O Ta Ta O Mg O O", "tags": "1011010101001010100110011001000000101001000111001101111100101101010111101222222221111221111221211111112211122121212122121112112122111222121222221111111111111111111111111", "positions_angstrom": [[9.022, 1.178, 13.937], [0.029, 0.477, 6.099], [3.13, 9.814, 11.214], [1.263, 0.884, 9.642], [0.359, 4.674, 5.46], [9.043, 0.778, 10.93], [9.82, 3.483, 7.482], [0.707, 7.538, 12.553], [0.684, 6.24, 7.67], [9.317, 0.456, 12.499], [0.181, 1.954, 5.448], [3.672, 9.9, 7.751], [0.146, 7.125, 10.058], [10.15, 7.222, 5.471], [6.674, 1.841, 9.576], [7.643, 7.976, 5.549], [10.416, 5.888, 9.018], [6.54, 6.491, 7.347], [8.519, 3.264, 5.179], [4.47, 10.018, 10.365], [2.278, 5.924, 11.084], [5.299, 6.483, 8.359], [2.772, 0.63, 7.15], [5.463, 2.682, 10.174], [0.754, 8.544, 16.76], [7.267, 3.893, 7.401], [9.726, 9.904, 8.62], [4.305, 3.046, 11.217], [4.418, 3.445, 7.85], [9.18, 8.419, 5.975], [9.658, 9.838, 5.3], [4.358, 3.107, 6.28], [4.987, 6.878, 5.268], [2.139, 1.494, 8.378], [1.661, 4.414, 10.967], [1.559, 10.446, 6.308], [9.704, 2.625, 14.02], [0.732, 6.16, 6.04], [6.57, 6.749, 5.758], [5.347, 8.179, 8.756], [3.713, 6.039, 5.931], [9.44, 8.628, 7.594], [3.912, 6.239, 7.535], [6.137, 0.495, 8.751], [4.952, 9.746, 8.804], [4.671, 4.477, 11.918], [8.556, 4.02, 8.356], [9.779, 0.637, 7.544], [4.65, 1.783, 15.093], [1.045, 4.086, 12.426], [2.232, 6.563, 5.538], [10.37, 1.556, 10.309], [5.482, 5.764, 9.772], [2.884, 4.467, 14.854], [8.011, 2.811, 9.356], [1.39, 7.275, 11.084], [7.074, 5.351, 5.108], [8.817, 5.601, 8.679], [7.44, 1.262, 11.016], [9.993, 3.36, 5.871], [0.511, 4.562, 9.814], [2.415, 8.452, 10.782], [3.708, 4.437, 5.583], [0.745, 9.896, 9.2], [3.584, 1.677, 6.191], [2.166, 0.592, 10.989], [7.146, 3.866, 5.777], [1.911, 1.975, 14.701], [4.934, 7.117, 12.095], [8.788, 10.02, 9.919], [5.448, 5.761, 11.356], [5.812, 2.971, 5.546], [6.15, 6.977, 14.639], [1.131, 7.216, 23.535], [8.135, 7.216, 23.528], [4.634, 0.597, 22.057], [6.384, 3.262, 23.158], [8.134, 0.599, 22.059], [6.384, 4.732, 21.765], [9.886, 7.261, 21.572], [9.883, 3.261, 23.164], [6.814, 1.192, 17.569], [8.238, 10.177, 17.958], [0.685, 3.389, 16.488], [2.88, 1.756, 19.425], [6.385, 7.26, 21.572], [9.885, 4.733, 21.774], [3.319, 2.938, 16.101], [5.158, 3.661, 16.683], [7.542, 8.904, 16.572], [10.092, 1.948, 19.538], [8.134, 5.847, 22.055], [8.13, 4.409, 23.585], [9.829, 0.972, 17.793], [1.134, 5.849, 22.06], [6.491, 2.569, 15.585], [4.891, 6.094, 19.86], [8.136, 6.116, 19.893], [0.678, 3.888, 14.328], [4.774, 4.949, 18.228], [4.885, 9.104, 15.401], [9.671, 0.377, 15.176], [2.881, 2.013, 21.575], [2.883, 9.985, 21.774], [0.862, 4.69, 18.203], [0.852, 6.044, 19.777], [10.249, 8.741, 18.044], [1.132, 0.599, 22.061], [6.386, 2.01, 21.575], [6.455, 7.409, 19.528], [2.88, 7.264, 21.577], [4.341, 3.161, 19.197], [4.634, 5.848, 22.056], [10.329, 8.236, 15.452], [4.636, 7.214, 23.531], [9.468, 3.744, 18.889], [9.883, 9.984, 21.769], [4.635, 4.407, 23.583], [1.324, 3.179, 19.413], [6.385, 9.982, 21.768], [6.183, 1.975, 19.378], [6.637, 4.147, 14.342], [8.122, 0.998, 19.838], [1.133, 1.967, 23.536], [3.215, 7.347, 14.346], [9.79, 7.286, 19.411], [2.884, 3.261, 23.161], [1.15, 0.704, 19.959], [8.132, 9.658, 23.585], [1.131, 9.659, 23.586], [4.646, 0.744, 19.899], [7.983, 3.737, 16.537], [0.687, 1.186, 16.218], [2.883, 8.512, 23.162], [4.634, 9.656, 23.585], [1.134, 4.41, 23.588], [8.08, 8.707, 19.39], [8.134, 1.967, 23.534], [9.663, 6.006, 17.747], [4.633, 1.965, 23.53], [2.884, 4.734, 21.772], [9.883, 2.013, 21.578], [6.384, 8.51, 23.158], [9.883, 8.511, 23.158], [6.688, 3.909, 18.981], [8.105, 4.788, 18.003], [2.781, 6.229, 15.682], [8.405, 7.494, 13.524], [2.541, 1.642, 17.442], [1.727, 7.261, 17.004], [4.458, 1.873, 12.33], [6.223, 0.925, 12.538], [6.117, 9.549, 12.964], [5.468, 8.57, 18.249], [7.39, 5.742, 13.717], [2.793, 3.295, 10.654], [7.002, 5.6, 11.917], [10.139, 7.087, 14.009], [2.805, 4.723, 17.506], [0.881, 5.867, 14.982], [3.464, 9.719, 12.836], [6.705, 6.258, 17.718], [7.399, 1.374, 14.138], [5.878, 8.002, 16.49], [4.88, 8.392, 13.516], [1.524, 9.912, 16.465], [3.366, 1.076, 13.689], [4.43, 6.495, 16.704], [9.249, 5.26, 14.065]]}, "run_times": ["melt and quench of 2 cells with the learned potential PET-MAD, 64 runs (169 atoms): 2,224 to 4,476 s each on 4 vCPUs (AMD EPYC, Intel Xeon).", "r²SCAN relaxation, 128 runs (169 atoms): 119 to 1,225 s each on 16 vCPUs (AMD EPYC, Intel Xeon).", "HSE06 single point, 4 runs (169 atoms): 440 to 830 s each on 16 vCPUs (AMD EPYC, Intel Xeon)."]}